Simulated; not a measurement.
{"series": "Ions by the loss of H from MH2(OiPr), in the gas", "what_changes": "the central atom, M", "about": "These values are gathered from the members' own records, and the series may have further members that aren't given here. A pair of members is compared in the methods that have both. The methods disagree on it if two put it in opposite orders, each by more than any stated margin, and it's otherwise too close to tell if one is within that margin. Signs are counted likewise. A percentage is null where the mean size is within the margin. Agreement between methods doesn't show that they're right.", "quantities": [{"quantity": "the threshold at 0 K of dissociative attachment, with the electron on what is lost, in eV", "methods_and_checks": ["A threshold is the least energy that an electron has to bring for the parts at rest, with no barrier or resonance calculated, and a negative one means that the step gives out energy. Single points in PySCF, in a triple-zeta basis with diffuse functions (quadruple zeta for CCSD(T)), on ωB97X-D3(BJ) structures, with a shared spin–orbit shift and, unless the value is vertical, zero-point energy. A member may never have been made. Each ion has the lowest form that any start reached. Other isomers weren't searched for, and may lie lower. Thresholds of attachment aren't checked against measurements."], "members": [{"member": "e⁻ + BH2(OiPr) → BH(OiPr) + H⁻", "ωB97M-V": 3.7, "PBE0-D3(BJ)": 3.66, "r²SCAN-D4": 3.53, "B2GP-PLYP-D3(BJ)": 3.84, "CCSD(T)": 3.7}, {"member": "e⁻ + AlH2(OiPr) → AlH(OiPr) + H⁻", "ωB97M-V": 2.89, "PBE0-D3(BJ)": 2.79, "r²SCAN-D4": 2.72, "B2GP-PLYP-D3(BJ)": 3.0, "CCSD(T)": 2.88}, {"member": "e⁻ + GaH2(OiPr) → GaH(OiPr) + H⁻", "ωB97M-V": 2.6, "PBE0-D3(BJ)": 2.63, "r²SCAN-D4": 2.56, "B2GP-PLYP-D3(BJ)": 2.8, "CCSD(T)": 2.7}, {"member": "e⁻ + InH2(OiPr) → InH(OiPr) + H⁻", "ωB97M-V": 2.2, "PBE0-D3(BJ)": 2.2, "r²SCAN-D4": 2.1, "B2GP-PLYP-D3(BJ)": 2.32, "CCSD(T)": 2.23}, {"member": "e⁻ + SiH2(OiPr) → SiH(OiPr) + H⁻", "ωB97M-V": 1.4, "PBE0-D3(BJ)": 1.79, "r²SCAN-D4": 1.86, "B2GP-PLYP-D3(BJ)": 1.79, "CCSD(T)": 1.55}, {"member": "e⁻ + PH2(OiPr) → PH(OiPr) + H⁻", "ωB97M-V": 2.51, "PBE0-D3(BJ)": 2.54, "r²SCAN-D4": 2.43, "B2GP-PLYP-D3(BJ)": 2.66, "CCSD(T)": 2.54}, {"member": "e⁻ + AsH2(OiPr) → AsH(OiPr) + H⁻", "ωB97M-V": 2.14, "PBE0-D3(BJ)": 2.24, "r²SCAN-D4": 2.15, "B2GP-PLYP-D3(BJ)": 2.33, "CCSD(T)": 2.22}, {"member": "e⁻ + SbH2(OiPr) → SbH(OiPr) + H⁻", "ωB97M-V": 1.93, "PBE0-D3(BJ)": 2.03, "r²SCAN-D4": 1.94, "B2GP-PLYP-D3(BJ)": 2.12, "CCSD(T)": 2.0}], "agreement": {"margin": 0.05, "all methods": {"on_each_member's_sign": {"agree": 8, "disagree": 0}, "on_each_pair's_order": {"agree": 27, "disagree": 0, "too_close_to_tell": 1}}, "PBE0-D3(BJ) against ωB97M-V": {"on_each_member's_sign": {"agree": 8, "disagree": 0}, "on_each_pair's_order": {"agree": 27, "disagree": 0, "too_close_to_tell": 1}, "mean_difference": 0.0638, "mean_absolute_difference_as_percent_of_the_mean_size": 4.1, "mean_absolute_difference_in_changes_between_members_as_percent_of_their_mean_size": 19.6}, "r²SCAN-D4 against ωB97M-V": {"on_each_member's_sign": {"agree": 8, "disagree": 0}, "on_each_pair's_order": {"agree": 27, "disagree": 0, "too_close_to_tell": 1}, "mean_difference": -0.01, "mean_absolute_difference_as_percent_of_the_mean_size": 5.4, "mean_absolute_difference_in_changes_between_members_as_percent_of_their_mean_size": 25.1}, "B2GP-PLYP-D3(BJ) against ωB97M-V": {"on_each_member's_sign": {"agree": 8, "disagree": 0}, "on_each_pair's_order": {"agree": 27, "disagree": 0, "too_close_to_tell": 1}, "mean_difference": 0.186, "mean_absolute_difference_as_percent_of_the_mean_size": 7.7, "mean_absolute_difference_in_changes_between_members_as_percent_of_their_mean_size": 11.3}, "CCSD(T) against ωB97M-V": {"on_each_member's_sign": {"agree": 8, "disagree": 0}, "on_each_pair's_order": {"agree": 27, "disagree": 0, "too_close_to_tell": 1}, "mean_difference": 0.0563, "mean_absolute_difference_as_percent_of_the_mean_size": 2.4, "mean_absolute_difference_in_changes_between_members_as_percent_of_their_mean_size": 8.0}}}, {"quantity": "the threshold at 0 K of dissociative ionisation, in eV", "methods_and_checks": ["A threshold is the least energy that an electron has to bring for the parts at rest, with no barrier or resonance calculated, and a negative one means that the step gives out energy. Single points in PySCF, in a triple-zeta basis with diffuse functions (quadruple zeta for CCSD(T)), on ωB97X-D3(BJ) structures, with a shared spin–orbit shift and, unless the value is vertical, zero-point energy. A member may never have been made. Each ion has the lowest form that any start reached. Other isomers weren't searched for, and may lie lower. The check that follows covers only the members that are marked as within it. On 16 measured thresholds of dissociative ionisation (of halomethanes, three hydrides and three carbonyls), ωB97M-V is off by a mean of 0.25 eV (2.1%), which passes the limit of 3% that was set beforehand, as do its trends."], "members": [{"member": "e⁻ + BH2(OiPr) → BH(OiPr)⁺ + H + 2 e⁻", "ωB97M-V": 10.32, "PBE0-D3(BJ)": 10.35, "r²SCAN-D4": 10.36, "B2GP-PLYP-D3(BJ)": 10.26, "CCSD(T)": 10.41}, {"member": "e⁻ + AlH2(OiPr) → AlH(OiPr)⁺ + H + 2 e⁻", "ωB97M-V": 10.21, "PBE0-D3(BJ)": 10.16, "r²SCAN-D4": 10.23, "B2GP-PLYP-D3(BJ)": 10.13, "CCSD(T)": 10.26}, {"member": "e⁻ + GaH2(OiPr) → GaH(OiPr)⁺ + H + 2 e⁻", "ωB97M-V": 10.14, "PBE0-D3(BJ)": 10.03, "r²SCAN-D4": 10.12, "B2GP-PLYP-D3(BJ)": 10.06, "CCSD(T)": 10.21}, {"member": "e⁻ + InH2(OiPr) → InH(OiPr)⁺ + H + 2 e⁻", "ωB97M-V": 9.66, "PBE0-D3(BJ)": 9.51, "r²SCAN-D4": 9.56, "B2GP-PLYP-D3(BJ)": 9.52, "CCSD(T)": 9.67}, {"member": "e⁻ + SiH2(OiPr) → SiH(OiPr)⁺ + H + 2 e⁻", "ωB97M-V": 10.37, "PBE0-D3(BJ)": 10.42, "r²SCAN-D4": 10.45, "B2GP-PLYP-D3(BJ)": 10.36, "CCSD(T)": 10.53}, {"member": "e⁻ + PH2(OiPr) → PH(OiPr)⁺ + H + 2 e⁻", "ωB97M-V": 10.74, "PBE0-D3(BJ)": 10.8, "r²SCAN-D4": 10.81, "B2GP-PLYP-D3(BJ)": 10.68, "CCSD(T)": 10.8}, {"member": "e⁻ + AsH2(OiPr) → AsH(OiPr)⁺ + H + 2 e⁻", "ωB97M-V": 10.57, "PBE0-D3(BJ)": 10.55, "r²SCAN-D4": 10.56, "B2GP-PLYP-D3(BJ)": 10.46, "CCSD(T)": 10.6}], "agreement": {"margin": 0.05, "all methods": {"on_each_member's_sign": {"agree": 7, "disagree": 0}, "on_each_pair's_order": {"agree": 19, "disagree": 0, "too_close_to_tell": 2}}, "PBE0-D3(BJ) against ωB97M-V": {"on_each_member's_sign": {"agree": 7, "disagree": 0}, "on_each_pair's_order": {"agree": 20, "disagree": 0, "too_close_to_tell": 1}, "mean_difference": -0.0271, "mean_absolute_difference_as_percent_of_the_mean_size": 0.7, "mean_absolute_difference_in_changes_between_members_as_percent_of_their_mean_size": 24.2}, "r²SCAN-D4 against ωB97M-V": {"on_each_member's_sign": {"agree": 7, "disagree": 0}, "on_each_pair's_order": {"agree": 20, "disagree": 0, "too_close_to_tell": 1}, "mean_difference": 0.0114, "mean_absolute_difference_as_percent_of_the_mean_size": 0.5, "mean_absolute_difference_in_changes_between_members_as_percent_of_their_mean_size": 18.1}, "B2GP-PLYP-D3(BJ) against ωB97M-V": {"on_each_member's_sign": {"agree": 7, "disagree": 0}, "on_each_pair's_order": {"agree": 20, "disagree": 0, "too_close_to_tell": 1}, "mean_difference": -0.0771, "mean_absolute_difference_as_percent_of_the_mean_size": 0.7, "mean_absolute_difference_in_changes_between_members_as_percent_of_their_mean_size": 12.0}, "CCSD(T) against ωB97M-V": {"on_each_member's_sign": {"agree": 7, "disagree": 0}, "on_each_pair's_order": {"agree": 19, "disagree": 0, "too_close_to_tell": 2}, "mean_difference": 0.0671, "mean_absolute_difference_as_percent_of_the_mean_size": 0.7, "mean_absolute_difference_in_changes_between_members_as_percent_of_their_mean_size": 13.8}}}, {"quantity": "the threshold at 0 K of dissociative attachment, with the electron on what remains, in eV", "methods_and_checks": ["A threshold is the least energy that an electron has to bring for the parts at rest, with no barrier or resonance calculated, and a negative one means that the step gives out energy. Single points in PySCF, in a triple-zeta basis with diffuse functions (quadruple zeta for CCSD(T)), on ωB97X-D3(BJ) structures, with a shared spin–orbit shift and, unless the value is vertical, zero-point energy. A member may never have been made. Each ion has the lowest form that any start reached. Other isomers weren't searched for, and may lie lower. Thresholds of attachment aren't checked against measurements."], "members": [{"member": "e⁻ + BH2(OiPr) → BH(OiPr)⁻ + H", "ωB97M-V": 4.3, "PBE0-D3(BJ)": 4.26, "r²SCAN-D4": 4.25, "B2GP-PLYP-D3(BJ)": 4.37, "CCSD(T)": 4.26}, {"member": "e⁻ + AlH2(OiPr) → AlH(OiPr)⁻ + H", "ωB97M-V": 2.4, "PBE0-D3(BJ)": 2.27, "r²SCAN-D4": 2.38, "B2GP-PLYP-D3(BJ)": 2.45, "CCSD(T)": 2.37}, {"member": "e⁻ + GaH2(OiPr) → GaH(OiPr)⁻ + H", "ωB97M-V": 1.76, "PBE0-D3(BJ)": 1.72, "r²SCAN-D4": 1.77, "B2GP-PLYP-D3(BJ)": 1.81, "CCSD(T)": 1.8}, {"member": "e⁻ + InH2(OiPr) → InH(OiPr)⁻ + H", "ωB97M-V": 1.08, "PBE0-D3(BJ)": 1.0, "r²SCAN-D4": 1.01, "B2GP-PLYP-D3(BJ)": 0.99, "CCSD(T)": 1.02}, {"member": "e⁻ + SiH2(OiPr) → SiH(OiPr)⁻ + H", "ωB97M-V": 1.89, "PBE0-D3(BJ)": 1.88, "r²SCAN-D4": 1.94, "B2GP-PLYP-D3(BJ)": 1.99, "CCSD(T)": 1.91}, {"member": "e⁻ + PH2(OiPr) → PH(OiPr)⁻ + H", "ωB97M-V": 2.43, "PBE0-D3(BJ)": 2.39, "r²SCAN-D4": 2.39, "B2GP-PLYP-D3(BJ)": 2.44, "CCSD(T)": 2.41}, {"member": "e⁻ + AsH2(OiPr) → AsH(OiPr)⁻ + H", "ωB97M-V": 1.87, "PBE0-D3(BJ)": 1.85, "r²SCAN-D4": 1.87, "B2GP-PLYP-D3(BJ)": 1.88, "CCSD(T)": 1.87}], "agreement": {"margin": 0.05, "all methods": {"on_each_member's_sign": {"agree": 7, "disagree": 0}, "on_each_pair's_order": {"agree": 19, "disagree": 0, "too_close_to_tell": 2}}, "PBE0-D3(BJ) against ωB97M-V": {"on_each_member's_sign": {"agree": 7, "disagree": 0}, "on_each_pair's_order": {"agree": 19, "disagree": 0, "too_close_to_tell": 2}, "mean_difference": -0.0514, "mean_absolute_difference_as_percent_of_the_mean_size": 2.3, "mean_absolute_difference_in_changes_between_members_as_percent_of_their_mean_size": 4.2}, "r²SCAN-D4 against ωB97M-V": {"on_each_member's_sign": {"agree": 7, "disagree": 0}, "on_each_pair's_order": {"agree": 19, "disagree": 0, "too_close_to_tell": 2}, "mean_difference": -0.0171, "mean_absolute_difference_as_percent_of_the_mean_size": 1.5, "mean_absolute_difference_in_changes_between_members_as_percent_of_their_mean_size": 4.5}, "B2GP-PLYP-D3(BJ) against ωB97M-V": {"on_each_member's_sign": {"agree": 7, "disagree": 0}, "on_each_pair's_order": {"agree": 19, "disagree": 0, "too_close_to_tell": 2}, "mean_difference": 0.0286, "mean_absolute_difference_as_percent_of_the_mean_size": 2.4, "mean_absolute_difference_in_changes_between_members_as_percent_of_their_mean_size": 6.3}, "CCSD(T) against ωB97M-V": {"on_each_member's_sign": {"agree": 7, "disagree": 0}, "on_each_pair's_order": {"agree": 19, "disagree": 0, "too_close_to_tell": 2}, "mean_difference": -0.0129, "mean_absolute_difference_as_percent_of_the_mean_size": 1.3, "mean_absolute_difference_in_changes_between_members_as_percent_of_their_mean_size": 3.9}}}]}